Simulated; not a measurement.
{"formula": "BaCaMoF7", "space_group": "P2_1/c", "property": "magnetic ground state among collinear orders", "method": {"name": "r²SCAN+U (U = 2.7 eV on Mo)", "program": "dft", "known_error": "On oxides and halides with a U in our tests, it told rightly whether a magnet has a net moment or is an antiferromagnet in 158 of 184, missed measured ordered moments by 0.3 μB on average, and gave an order to 10 of 11 that really have none. Its competing phases and elements may have used any of our builds. Put on one zero, their energies agreed within 0.13 meV per atom in nine of ten, but about one magnetic run in fifty ended in another state."}, "notes": ["The moments are spins alone, and a site's is that within a sphere whose radius is about 0.4 of its atom's shortest bond. That holds only a third to three quarters of a 4d or 5d ion's spin.", "A label such as F1 counts that element's sites, in the structure's order.", "The gap in r²SCAN+U may be too narrow, but a U on Mo or W can also open a gap in a crystal that is really a metal."], "caution": "Some of these results are doubtful; see the notes after them.", "values": {"magnetic_order": "ferromagnetic", "kind_of_order_is_decided_in_this_method": false, "net_moment_μB_per_formula_unit": 3.0, "magnetisation_T": 0.23, "site_moments_μB": {"Mo": 1.73, "F1": 0.03, "F6": 0.04, "F7": 0.03}}, "structure": {"cell": {"a": 5.709, "b": 10.951, "c": 9.654, "beta": 90.92}, "sites": [["Ba", "4e", 0.2264, 0.1512, 0.4772], ["Ca", "4e", 0.198, 0.5724, 0.3594], ["Mo", "4e", 0.3063, 0.6558, 0.704], ["F", "4e", 0.0053, 0.7432, 0.7758], ["F", "4e", 0.086, 0.5177, 0.1476], ["F", "4e", 0.1581, -0.008, 0.102], ["F", "4e", 0.2137, 0.7361, 0.519], ["F", "4e", 0.3869, 0.1067, 0.8908], ["F", "4e", 0.4139, 0.5577, 0.8746], ["F", "4e", 0.4891, 0.6928, 0.275]], "relaxed_in": "r²SCAN+U (U = 2.7 eV on Mo)", "starting_structure": "a calculated one from the Materials Project"}, "ground_state": {"method": "r²SCAN+U", "program": "dft", "energy_above_hull_meV_per_atom": 24}, "notes_on_the_results": {"notes": ["The lowest orders that were compared lie within 1 meV per magnetic atom of each other, so in this method the crystal would order only below about 10 K, if at all, unless other pairs of spins couple more strongly.", "The crystal's relaxation moved far from the starting structure.", "The magnetic order is undecided, since the lowest states are too close to rank with confidence. One of them has opposed spins and no net moment, and the values are for another.", "This is the lowest state found from 14 collinear starts. With the full k-points, and relaxed only where that promised a gain, the best other state, in which the share of Mo–Mo pairs that are opposed is all at 5.25 Å, none at 5.68 Å and none at 5.71 Å, lies within 0.1 meV per Mo of it."]}}